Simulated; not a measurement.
{"formula": "BaSr2Si3O9", "space_group": "P-1", "property": "Seebeck coefficient against doping and temperature", "of": {"carriers": "electrons"}, "method": {"name": "Boltzmann equation at a constant relaxation time, on HSE06's bands with spin–orbit coupling, as our own script fitted them to its levels and r²SCAN's", "program": "The DFT code and BoltzTraP2 26.3.1", "known_error": "In our only tests with gaps over 1 eV in r²SCAN, on three oxides and TiCoSb, whose gaps reach 2.2 eV, it fell short of all 14 measured coefficients, typically by a third. Our checks add no k-points between the lines that a note describes, so a value can occasionally be off by several times what they show, above all where many bands cross near an edge, as in a supercell."}, "notes": ["Each mass is that of one parabolic band with as many electrons and the same conductivity or Seebeck coefficient.", "The values without an axis are for grains of all orientations side by side. In so low a symmetry the axes are the conductivity's principal ones, which are found anew at each doping and temperature.", "While one sign of carrier conducts, the coefficient depends on how the relaxation time changes with energy, and not on its length. The second set of values has scattering in proportion to the density of states, which in doped crystals missed measurements by more, nearly always falling short, and sometimes had the wrong sign.", "The highest power factor is sought among the dopings of 10¹⁷ to 10²¹ per cm³ that give the coefficient the carriers' own sign, and leave the Fermi level within 0.5 eV of the gap.", "Doping only moves the Fermi level in the static crystal's bands, which is crude at 10²¹ per cm³. Phonon drag and polarons are left out, and whether the crystal can be so doped or so heated isn't calculated.", "The remaining notes are on the crystal's structure and ground state.", "The gap in r²SCAN is typically 20 to 30% too narrow, by our tests."], "caution": "Some of these results are doubtful; see the notes after them.", "values": {"net_doping_per_cm3": [1e+18, 1e+19, 1e+20, 1e+21], "seebeck_coefficient_microvolt_per_K": {"300 K": [-390, -200, -61, null], "600 K": [-479, -284, -114, null], "900 K": [-532, -336, -154, null]}, "seebeck_coefficient_with_scattering_by_density_of_states_microvolt_per_K": {"300 K": [-344, -160, -38, null], "600 K": [-432, -239, -78, null], "900 K": [-483, -287, -110, null]}, "seebeck_coefficient_by_axis_microvolt_per_K": {"best conducting": {"300 K": [-390, -201, -62, null], "600 K": [-480, -285, -115, null], "900 K": [-534, -337, -156, null]}, "second": {"300 K": [-389, -200, -61, null], "600 K": [-479, -284, -113, null], "900 K": [-532, -335, -153, null]}, "third": {"300 K": [-389, -200, -61, null], "600 K": [-479, -284, -113, null], "900 K": [-531, -334, -152, null]}}, "conductivity_over_relaxation_time_1e18_per_ohm_m_s": {"300 K": [0.062, 0.62, 5.9, null], "600 K": [0.061, 0.6, 5.8, null], "900 K": [0.059, 0.59, 5.7, null]}, "conductivity_over_relaxation_time_by_axis_1e18_per_ohm_m_s": {"best conducting": {"300 K": [0.067, 0.67, 6.5, null], "600 K": [0.066, 0.66, 6.4, null], "900 K": [0.064, 0.64, 6.2, null]}, "second": {"300 K": [0.061, 0.6, 5.7, null], "600 K": [0.059, 0.59, 5.6, null], "900 K": [0.057, 0.57, 5.5, null]}, "third": {"300 K": [0.059, 0.59, 5.6, null], "600 K": [0.057, 0.57, 5.5, null], "900 K": [0.055, 0.55, 5.3, null]}}, "fermi_level_above_the_conduction_band_bottom_eV": {"300 K": [-0.05, 0.02, 0.17, null], "600 K": [-0.16, -0.03, 0.15, null], "900 K": [-0.29, -0.1, 0.13, null]}, "conductivity_mass_in_electron_masses": {"300 K": [0.45, 0.46, 0.48, null], "600 K": [0.46, 0.47, 0.48, null], "900 K": [0.48, 0.48, 0.5, null]}, "seebeck_mass_in_electron_masses": {"300 K": [0.45, 0.45, 0.45, null], "600 K": [0.45, 0.45, 0.45, null], "900 K": [0.45, 0.45, 0.45, null]}, "highest_power_factor_over_relaxation_time_1e10_W_per_m_K2_s": {"300 K": 2.8, "600 K": 7.6, "900 K": 13}, "doping_at_that_power_factor_per_cm3": {"300 K": 3e+19, "600 K": 7e+19, "900 K": 1e+20}, "seebeck_coefficient_at_that_power_factor_microvolt_per_K": {"300 K": -132, "600 K": -135, "900 K": -140}, "gap_of_these_bands_eV": 6.25}, "structure": {"cell": {"a": 6.93, "b": 6.949, "c": 9.882, "alpha": 82.87, "beta": 69.8, "gamma": 77.03}, "sites": [["Ba", "2i", 0.1932, 0.0617, 0.1529], ["Sr", "2i", 0.2548, 0.736, 0.5019], ["Sr", "2i", 0.4307, 0.571, 0.831], ["Si", "2i", 0.013, 0.5597, 0.2025], ["Si", "2i", 0.2233, 0.2293, 0.5238], ["Si", "2i", 0.3415, 0.1058, 0.7853], ["O", "2i", 0.0029, 0.3526, 0.6421], ["O", "2i", 0.109, 0.2431, 0.8734], ["O", "2i", 0.1147, 0.6173, 0.761], ["O", "2i", 0.1532, 0.1209, 0.4207], ["O", "2i", 0.2496, 0.4932, 0.1012], ["O", "2i", 0.3081, 0.0535, 0.6361], ["O", "2i", 0.3824, 0.9149, 0.8875], ["O", "2i", 0.3903, 0.3684, 0.4488], ["O", "2i", 0.4764, 0.7708, 0.2482]], "relaxed_in": "r²SCAN", "starting_structure": "a guess, made by putting other elements into another crystal's structure, and relaxing or resizing it with learned potentials"}, "ground_state": {"method": "r²SCAN", "program": "dft", "energy_above_hull_meV_per_atom": 2, "magnetic_order": "none"}, "notes_on_the_results": {"notes": ["The bands are r²SCAN's, corrected by a fit to HSE06's own levels at 37 k-points. Near the edges the fit misses a point that is left out of it by about 1 meV, on average.", "The bands have a gap of 6.25 eV, against a gap of 5.23 eV in r²SCAN with spin–orbit coupling.", "Within 0.3 eV of their bottom, the conduction bands have minima at Γ (one valley).", "The sums count the calculated bands' states within 1.2 eV of the band edges, with BoltzTraP2's limit on the Fermi function's argument (fd._FD_XMAX) set to 60. For the second set, our script finds the mean squared velocity at each energy in bins of 0.005 meV, on up to eight randomly shifted k-meshes.", "BoltzTraP2 interpolated the bands from 1,732 k-points that symmetry leaves distinct, and misses further points near the edges by about 1 meV. The crystal's lattice planes lie up to 9.3 Å apart, so each k-point near a band edge was put on a line of 16 across the zone, at right angles to those planes. As a check, the sums were repeated with lines of half as many, and with a Fourier series that is smoother from one line to the next, each time with other random shifts. That changes the given tables of Seebeck coefficients and conductivities by 1% or less, with a coefficient's size taken as at least 86 μV/K and at most 500.", "A null Seebeck coefficient at one doping is where the Fermi level would lie over 0.5 eV beyond the gap, which wasn't calculated."]}, "run_times": {"this_property": ["r²SCAN+SOC single point with band energies, 7 runs (30 atoms, 24 k-points): from 23 s (bands at 7 k-points) to 75 s (bands at 75 k-points) on 16 vCPUs (AMD EPYC), summing to 5.8 min.", "Gaussian-process model of a hybrid's correction to the bands, 3 runs: 2 s each on 4 vCPUs (Intel Xeon), summing to 6 s.", "HSE06+SOC single point with band energies, 4 runs (30 atoms, 12 k-points, light settings): from 86 s to 3.6 min (both of those: bands at 6 k-points) on 32 vCPUs, summing to 10 min.", "r²SCAN+SOC single point with band energies, 18 runs (30 atoms, 24 k-points): from 82 s to 4.5 min (both of those: bands at 78 k-points) on 16 vCPUs (Intel Xeon), summing to 38 min.", "BoltzTraP2, band interpolation and Boltzmann transport, 3 runs (30 atoms, 18 bands): from 21 s (868 irreducible k-points) to 31 s (1,732 irreducible k-points) on 4 vCPUs (AMD EPYC), summing to 80 s.", "BoltzTraP2, band interpolation and search for valleys (30 atoms, 18 bands, 333 irreducible k-points): 4 s on 4 vCPUs (AMD EPYC).", "Together these used 17 vCPU-hours."]}}